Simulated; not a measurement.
{"formula": "TlPbFeF6", "space_group": "P3", "property": "electric field gradients and quadrupole couplings", "method": {"name": "r²SCAN+U (U = 2.5 eV on Fe)", "program": "dft", "known_error": "In our tests on 74 crystals, none a known magnet or with a U, 83 quadrupole couplings lay typically 10% from the measured ones, but small ones can be far off, and in four salts with nearly degenerate d orbitals Fe's Mössbauer splittings were mostly 1.6 to 3 times too large."}, "notes": ["The gradients are for atoms at rest. Vzz is the tensor's principal value of largest size. A site's number counts its element's sites in the structure's order.", "Spin–orbit coupling is left out, which can move the gradients at and beside Tl and Pb. In our tests it moved some heavy elements' by next to nothing, and Bi's in Bi₂Se₃ by over half.", "We haven't compared a gradient at Tl and Pb with measurement, so the known error doesn't cover it.", "The gradients are those of the magnetic state, whose order, uneven filling of the orbitals or slight distortion can give a site a gradient or an asymmetry that the structure's symmetry forbids. Where it makes a site's atoms differ, the largest is given.", "The remaining notes are on the crystal's structure and ground state.", "In our tests on five chlorides and bromides, the gap in r²SCAN with a U was up to 1.5 eV too narrow. We have tested no fluoride, whose gap may be several eV too narrow.", "r²SCAN+U can choose the wrong magnetic order, or give one to a crystal that really has none."], "caution": "Some of these results are doubtful; see the notes after them.", "structure": {"cell": {"a": 5.814, "c": 4.858}, "sites": [["Tl", "1a", 0, 0, 0], ["Pb", "1b", "1/3", "2/3", 0.4955], ["Fe", "1c", "2/3", "1/3", 0.6406], ["F", "3d", 0.3533, 0.2326, 0.4211], ["F", "3d", 0.4686, 0.0013, 0.8486]], "relaxed_in": "r²SCAN+U (U = 2.5 eV on Fe)", "starting_structure": "a calculated one from the Alexandria database"}, "values": {"sites": {"Tl": {"Vzz_1e21_V_per_m2": -0.72, "asymmetry": 0.0}, "Pb": {"Vzz_1e21_V_per_m2": -9.02, "asymmetry": 0.0}, "Fe": {"Vzz_1e21_V_per_m2": 2.6, "asymmetry": 0.0}, "F1": {"Vzz_1e21_V_per_m2": 5.86, "asymmetry": 0.8, "Vzz_axis": "towards a neighbouring Fe"}, "F2": {"Vzz_1e21_V_per_m2": 4.98, "asymmetry": 0.83, "Vzz_axis": "at 22° to its shortest bond (to Fe)"}}}, "ground_state": {"method": "r²SCAN+U", "program": "dft", "energy_above_hull_meV_per_atom": 31, "magnetic_order": "antiferromagnetic"}, "notes_on_the_results": {"notes": ["By Löwdin's projections, F1's p orbital along the axis of Vzz holds 1.84 electrons, and the two across it 1.91 each on average; F2's p orbital along the axis of Vzz holds 1.85 electrons, and the two across it 1.90 each on average. These counts move charge from anions to cations, so they compare only between sites with like neighbours, and to about 0.03 electron. In our tests an imbalance of under 0.2 electron followed the gradient poorly.", "Where the asymmetry is near 1, Vzz's sign and axis say little."]}, "run_times": {"this_property": ["r²SCAN+U single point with electric field gradients (18 atoms, 192 k-points, spin-polarised): 2.4 min on 16 vCPUs (Intel Xeon).", "r²SCAN+U single point (18 atoms, 192 k-points, spin-polarised): 2.5 min on 16 vCPUs (Intel Xeon).", "Together these used 79 vCPU-minutes."]}}